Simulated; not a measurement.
{"formula": "Fe10O11F9", "space_group": "Pm", "property": "orbital make-up of the electronic states", "method": {"name": "r²SCAN+U (U = 2.5 eV on Fe), with Löwdin's projections of the states", "program": "our DFT code", "known_error": "In our tests on eleven compounds of Cr to Ni, VASP's U, which acts on other orbitals than our DFT code's, gave the d states 1 to 9 points more of the valence edge, in one made the lowest empty state another band's, and moved the d states' centre up by up to 0.4 eV and the anion's p down by up to 0.6 in the five where those were compared, while another choice of orbitals often changes a share by 10 to 60% of itself."}, "notes": ["Our DFT code projects the states on free atoms' orbitals, made orthogonal by Löwdin's method, and our own script averages over energy, so counts and shares are approximate.", "A shell's centre is the mean energy of the middle 80% of its filled states, over all its element's atoms, and its marks are the means around their 10% and 90% points. Its count includes its share of the bonds, so a formally empty shell has one too.", "What a shell has below the lowest energy that is counted, as in the 2s bands of N, O and F, is left out, so its count can be short.", "Energies are from the valence-band top, and states are counted down to −12 eV. A shell may have gaps between its marks, so its centre is a mean and needn't be a level. Weight in a distant band can pull a mark far out, and the centre too.", "The U lowers the filled states of the shell that it acts on and raises the empty ones, so these figures depend on its size.", "The shares of the highest filled and the lowest empty state are means over any states that are degenerate with them. Those within 0.3 eV can differ, since a flatter band nearby can outweigh that state.", "The rest of the states lies in shells that aren't named, such as most elements' outer s, or in no orbital, as between the atoms. Most metals' empty p shells aren't projected on, so their neighbours' counts and shares take in part of that weight.", "The remaining notes are on the crystal's structure and ground state.", "In our tests on oxides, the gap in r²SCAN with a U missed measured ones by 0.5 eV on average, and was about as often too wide as too narrow.", "r²SCAN+U can choose the wrong magnetic order, or give one to a crystal that really has none."], "caution": "The crystal's structure or ground state is in some doubt; see the notes after the results.", "values": {"filled_shells": {"Fe 3d": {"electrons_per_atom": 5.6, "centre_eV": -5.5, "lower_mark_eV": -7.1, "upper_mark_eV": -1.6}, "O 2p": {"electrons_per_atom": 5.1, "centre_eV": -2.4, "lower_mark_eV": -5.9, "upper_mark_eV": -0.5}, "F 2p": {"electrons_per_atom": 5.7, "centre_eV": -4.3, "lower_mark_eV": -6.5, "upper_mark_eV": -2.4}}, "shares_within_0.3_eV_of_the_valence_band_top_percent": {"O 2p": 68, "Fe 3d": 23, "F 2p": 6, "the rest": 3}, "shares_within_0.3_eV_of_the_conduction_band_bottom_percent": {"O 2p": 59, "Fe 3d": 35, "F 2p": 1, "the rest": 4}, "shares_of_the_highest_filled_state_percent": {"O 2p": 72, "Fe 3d": 21, "F 2p": 5, "the rest": 3}, "shares_of_the_lowest_empty_state_percent": {"O 2p": 57, "Fe 3d": 37, "F 2p": 1, "the rest": 5}, "other_spins_edge_below_the_valence_band_top_eV": 0.05, "other_spins_edge_above_the_conduction_band_bottom_eV": 1.37, "top_and_bottom_have_opposite_spins": true}, "structure": {"cell": {"a": 4.651, "b": 15.074, "c": 4.684, "beta": 92.37}, "sites": [["Fe", "1a", 0, 0, 0], ["Fe", "1b", 0.4528, 0.5, 0.4897], ["Fe", "2c", 0.4142, 0.1022, 0.5062], ["Fe", "2c", 0.4113, 0.3081, 0.5136], ["Fe", "2c", 0.9514, 0.3964, 0.9842], ["Fe", "2c", 1.0004, 0.1995, 0.0018], ["O", "1a", 0.2644, 0, 0.3104], ["O", "2c", 0.1441, 0.302, 0.8062], ["O", "2c", 0.1566, 0.1004, 0.8069], ["O", "2c", 0.2495, 0.4083, 0.2996], ["O", "2c", 0.2632, 0.204, 0.3128], ["O", "2c", 0.6421, 0.4072, 0.6842], ["F", "1a", 0.6586, 0, 0.7065], ["F", "1b", 0.1429, 0.5, 0.7999], ["F", "1b", 0.7532, 0.5, 0.1791], ["F", "2c", 0.655, 0.202, 0.7091], ["F", "2c", 0.7516, 0.3006, 0.1968], ["F", "2c", 0.7611, 0.1009, 0.2018]], "relaxed_in": "r²SCAN+U (U = 2.5 eV on Fe)", "starting_structure": "a calculated one from the Materials Project"}, "ground_state": {"method": "r²SCAN+U", "program": "our DFT code", "energy_above_hull_meV_per_atom": 34, "magnetic_order": "ferrimagnetic", "kind_of_order_is_decided_in_this_method": false}, "notes_on_the_results": {"notes": ["The remaining notes are on the crystal's structure and ground state.", "The magnetic order is undecided, since the lowest states are too close to rank with confidence.", "The gap depends on the order: in r²SCAN+U and on the same k-points, another state, with opposed spins and no net moment, has a gap that is 0.18 eV wider.", "The electrons with a U may settle in several states, and this is the lowest that a search found in this cell."]}, "run_times": {"this_property": ["Our DFT code, r²SCAN+U single point with density of states (30 atoms, 126 k-points, 576-point k-mesh for the density of states, spin-polarised): 16 min on 16 vCPUs (Intel Xeon)."]}}